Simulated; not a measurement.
{"formula": "C14H12Co3N2O12", "space_group": "P-1", "property": "phonon spectrum", "method": {"name": "harmonic phonons by finite displacements in r²SCAN+rVV10", "program": "The DFT code for the forces and phonopy 4.13 for the interpolation, with our own scripts for the force constants and sums", "known_error": "In our tests of r²SCAN on magnetic insulators, mostly with a U, the highest optical frequency at Γ, without any longitudinal shift, was typically 1% from the measured one and at worst 35% (17 crystals), and the entropy, which lacks the spins' part, up to 22% too low (4)."}, "notes": ["The force constants are from frozen waves at 8 distinct wavevectors, on a superlattice that is at least 13 Å across.", "The LO–TO splitting is from Born charges and ε∞ found by perturbation theory with PBEsol+U, on the crystal as relaxed in PBEsol+U, with a U of 3.32 eV on Co, so the longitudinal modes and the highest frequency are less sure than the rest.", "The sums over the modes are given whether or not the crystal survives to each temperature, and leave out anharmonicity, thermal expansion and the spins' part.", "The forces are those of its calculated ferrimagnetic order at 0 K.", "An instability between the calculated wavevectors could be missed, as could a weak one to a uniform strain.", "The Debye temperature is that of a Debye spectrum with the same mean frequency, and can lie far from the usual one, which rests on the sound waves.", "The dispersion's lines are in the reciprocal axes of the conventional cell, and run from Γ up to the wave that doubles the primitive cell. A point with * is interpolated, which is least sure for the lowest branches, and can make a real mode imaginary. At ζ = 0 the longitudinal modes have their shift for that direction. Only the lowest and the highest modes are listed, and … stands for the rest.", "Wavevectors q are in the reciprocal axes of the conventional cell.", "The remaining notes are on the crystal's structure and ground state.", "Without a U, the gap in r²SCAN+rVV10 of a compound with moments on an open d shell can be several times too narrow.", "r²SCAN+rVV10 can choose the wrong magnetic order, or give one to a crystal that really has none."], "caution": "The crystal's structure or ground state is in some doubt; see the notes after the results.", "values": {"has_imaginary_modes": false, "highest_frequency_cm-1": 3729, "optical_frequencies_at_gamma_cm-1": [75, 98, 98, 100, 120, 132, 141, 146, 155, 161, 162, 171, 177, 178, 185, 190, 193, 193, 199, 202, 208, 213, 219, 229, 232, 235, 241, 244, 248, 250, 271, 276, 297, 313, 318, 339, 340, 346, 357, 378, 393, 397, 397, 402, 413, 413, 431, 449, 468, 481, 558, 564, 604, 614, 614, 616, 691, 693, 719, 723, 730, 737, 741, 743, 786, 786, 805, 810, 818, 821, 843, 843, 864, 867, 874, 882, 892, 895, 902, 913, 932, 938, 990, 992, 1080, 1082, 1142, 1142, 1190, 1191, 1220, 1223, 1301, 1301, 1322, 1325, 1391, 1395, 1411, 1412, 1444, 1444, 1504, 1505, 1564, 1570, 1580, 1586, 1602, 1605, 1627, 1628, 1699, 1710, 3187, 3188, 3199, 3199, 3223, 3223, 3309, 3319, 3385, 3385, 3728, 3729], "frequencies_at_zone_boundary_cm-1": {"q = (0, 0, 1/2)": [30, 60, 62, 70, 100, 103, 106, 127, 128, 137, 149, 156, 158, 159, 167, 173, 178, 181, 184, 190, 191, 193, 204, 208, 216, 222, 222, 231, 236, 245, 249, 254, 259, 268, 274, 297, 313, 316, 336, 340, 343, 356, 380, 392, 397, 399, 404, 411, 416, 435, 449, 470, 486, 560, 570, 606, 608, 610, 618, 692, 694, 713, 715, 739, 740, 749, 753, 782, 785, 807, 811, 818, 823, 838, 849, 863, 866, 879, 882, 884, 899, 905, 914, 932, 938, 990, 992, 1080, 1082, 1141, 1142, 1190, 1191, 1220, 1223, 1301, 1302, 1322, 1325, 1393, 1395, 1414, 1426, 1444, 1445, 1504, 1505, 1567, 1568, 1581, 1588, 1602, 1605, 1628, 1630, 1701, 1710, 3188, 3188, 3199, 3199, 3223, 3223, 3310, 3338, 3384, 3386, 3728, 3729], "q = (1/2, 0, 0)": [48, 71, 80, 109, 113, 114, 118, 125, 128, 129, 141, 145, 149, 162, 163, 166, 173, 176, 185, 188, 191, 193, 196, 204, 208, 213, 227, 227, 237, 244, 251, 253, 260, 267, 271, 302, 314, 318, 326, 345, 354, 359, 373, 393, 404, 404, 409, 412, 414, 429, 461, 468, 468, 556, 569, 602, 608, 614, 616, 689, 690, 719, 723, 728, 740, 741, 744, 787, 787, 806, 811, 817, 821, 840, 843, 861, 865, 881, 885, 891, 896, 910, 918, 934, 942, 989, 991, 1084, 1085, 1144, 1146, 1190, 1192, 1222, 1224, 1295, 1295, 1320, 1323, 1390, 1404, 1409, 1417, 1445, 1447, 1508, 1509, 1569, 1571, 1577, 1586, 1599, 1612, 1627, 1628, 1699, 1710, 3187, 3187, 3199, 3200, 3223, 3223, 3312, 3318, 3384, 3385, 3729, 3729], "q = (1/2, 0, 1/2)": [49, 57, 86, 95, 103, 111, 117, 117, 136, 139, 142, 146, 155, 162, 167, 171, 175, 177, 184, 186, 192, 198, 201, 206, 212, 216, 225, 228, 235, 240, 240, 249, 258, 268, 272, 302, 315, 320, 330, 346, 351, 358, 366, 401, 403, 406, 406, 406, 414, 429, 461, 468, 472, 560, 567, 601, 610, 613, 616, 688, 689, 715, 716, 734, 738, 743, 755, 784, 786, 805, 810, 819, 822, 840, 843, 861, 865, 884, 885, 889, 892, 916, 919, 934, 942, 989, 991, 1084, 1085, 1144, 1144, 1190, 1194, 1222, 1226, 1295, 1295, 1319, 1323, 1392, 1395, 1409, 1420, 1445, 1449, 1508, 1509, 1570, 1570, 1575, 1586, 1598, 1609, 1627, 1630, 1698, 1710, 3187, 3187, 3199, 3200, 3223, 3223, 3311, 3319, 3384, 3385, 3729, 3729], "q = (0, 1/2, 1/2)": [52, 70, 89, 95, 98, 109, 122, 123, 128, 134, 140, 143, 148, 151, 163, 165, 173, 177, 178, 187, 197, 198, 201, 208, 210, 216, 228, 236, 241, 241, 246, 256, 265, 267, 274, 305, 308, 328, 329, 338, 352, 353, 380, 391, 393, 400, 405, 410, 418, 432, 464, 475, 478, 558, 568, 608, 610, 615, 616, 691, 692, 711, 717, 728, 738, 744, 754, 782, 786, 810, 811, 819, 820, 843, 846, 863, 866, 875, 885, 886, 895, 909, 927, 932, 938, 991, 993, 1081, 1081, 1141, 1142, 1190, 1191, 1221, 1222, 1301, 1301, 1322, 1325, 1390, 1398, 1409, 1414, 1444, 1444, 1504, 1505, 1564, 1570, 1590, 1591, 1613, 1615, 1628, 1631, 1705, 1709, 3187, 3188, 3199, 3199, 3223, 3223, 3314, 3317, 3393, 3394, 3728, 3729], "q = (0, 1/2, 0)": [65, 67, 68, 80, 102, 103, 110, 113, 131, 140, 145, 145, 149, 156, 157, 164, 170, 179, 185, 191, 193, 196, 202, 210, 214, 223, 226, 228, 244, 245, 249, 255, 264, 267, 273, 306, 308, 330, 335, 341, 352, 356, 376, 393, 394, 399, 406, 410, 414, 434, 464, 472, 474, 557, 574, 606, 609, 615, 617, 692, 693, 719, 719, 724, 741, 741, 744, 785, 786, 810, 811, 817, 818, 843, 845, 863, 869, 878, 881, 888, 895, 906, 927, 932, 938, 991, 993, 1081, 1081, 1142, 1142, 1190, 1191, 1221, 1222, 1301, 1301, 1322, 1325, 1393, 1394, 1408, 1412, 1444, 1444, 1504, 1505, 1566, 1570, 1584, 1596, 1617, 1626, 1627, 1632, 1704, 1709, 3187, 3187, 3199, 3199, 3223, 3223, 3312, 3315, 3388, 3401, 3728, 3729], "q = (1/2, 1/2, 1/2)": [66, 75, 99, 100, 103, 109, 122, 133, 134, 138, 142, 145, 148, 153, 154, 164, 170, 178, 179, 183, 186, 188, 193, 197, 218, 219, 222, 224, 245, 247, 252, 255, 263, 265, 281, 306, 308, 324, 326, 334, 352, 360, 361, 397, 398, 405, 406, 408, 412, 452, 456, 466, 476, 555, 573, 603, 608, 614, 616, 689, 689, 716, 717, 728, 737, 746, 747, 784, 786, 806, 815, 817, 819, 840, 844, 862, 864, 878, 887, 889, 900, 910, 927, 935, 942, 990, 992, 1084, 1085, 1143, 1145, 1190, 1192, 1223, 1224, 1294, 1296, 1319, 1323, 1390, 1397, 1410, 1412, 1446, 1446, 1508, 1509, 1569, 1570, 1586, 1592, 1611, 1611, 1631, 1634, 1705, 1706, 3187, 3187, 3199, 3200, 3223, 3223, 3312, 3313, 3389, 3391, 3729, 3729], "q = (1/2, 1/2, 0)": [68, 85, 87, 101, 105, 112, 115, 125, 131, 138, 141, 147, 149, 152, 162, 163, 172, 172, 176, 186, 186, 188, 194, 203, 205, 220, 224, 234, 236, 245, 250, 263, 264, 270, 277, 307, 309, 321, 326, 340, 353, 360, 364, 396, 397, 401, 407, 411, 414, 452, 458, 460, 475, 558, 571, 603, 608, 614, 614, 689, 689, 721, 723, 730, 733, 740, 741, 784, 788, 806, 812, 818, 820, 839, 845, 861, 866, 879, 887, 890, 899, 910, 927, 936, 942, 990, 992, 1084, 1085, 1144, 1145, 1190, 1192, 1223, 1223, 1294, 1296, 1319, 1324, 1392, 1397, 1410, 1413, 1445, 1446, 1508, 1509, 1569, 1570, 1583, 1594, 1601, 1622, 1628, 1632, 1705, 1706, 3187, 3187, 3199, 3200, 3223, 3223, 3312, 3316, 3390, 3390, 3729, 3729]}, "dispersion_cm-1": {"(ζ, 0, 0)": {"ζ = 0": [0, 0, 0, 75, 98, 99, 100, 121, 132, 141, 146, 155, 161, 162, 171, 177, 178, "…", 3321, 3385, 3385, 3729, 3729], "ζ = 1/4*": [32, 47, 68, 87, 96, 103, 112, 127, 131, 138, 142, 151, 153, 165, 169, "…", 3320, 3384, 3385, 3729, 3729], "ζ = 1/2": [49, 71, 80, 109, 113, 114, 118, 125, 128, 129, 141, 145, 149, 162, 163, "…", 3318, 3384, 3385, 3729, 3729]}, "(0, ζ, 0)": {"ζ = 0": [0, 0, 0, 75, 98, 98, 100, 120, 132, 141, 146, 155, 161, 162, 171, 177, 179, "…", 3319, 3385, 3406, 3728, 3729], "ζ = 1/4*": [35, 39, 65, 79, 94, 100, 108, 111, 134, 140, 143, 153, 157, 160, 166, "…", 3317, 3386, 3404, 3728, 3729], "ζ = 1/2": [65, 67, 68, 80, 102, 103, 110, 113, 131, 140, 145, 145, 149, 156, 157, "…", 3315, 3388, 3401, 3728, 3729]}, "(0, 0, ζ)": {"ζ = 0": [0, 0, 0, 75, 98, 98, 100, 120, 132, 141, 146, 155, 162, 162, 171, 177, 179, "…", 3344, 3385, 3385, 3728, 3729], "ζ = 1/4*": [20, 33, 67, 74, 84, 98, 104, 115, 138, 140, 150, 152, 154, 166, 171, "…", 3341, 3384, 3386, 3728, 3729], "ζ = 1/2": [30, 60, 62, 70, 100, 103, 106, 127, 128, 137, 149, 157, 158, 159, 167, "…", 3338, 3384, 3386, 3728, 3729]}}, "density_of_states": {"bin_width_cm-1": 200, "percent_of_modes": [18, 17, 8, 11, 14, 5, 6, 8, 4, 0, 0, 0, 0, 0, 0, 3, 5, 0, 2]}, "mean_frequency_cm-1": 947, "mean_frequency_by_element_cm-1": {"N": 735, "H": 1688, "Co": 200, "C": 908, "O": 474}, "debye_temperature_of_the_mean_frequency_K": 1817, "widest_gap_cm-1": 1477, "branch_groups": [{"branches": 35, "range_cm-1": [0, 285], "kinetic_energy_percent": {"O": 47, "C": 23, "Co": 22}}, {"branches": 8, "range_cm-1": [297, 383], "kinetic_energy_percent": {"O": 68, "C": 12, "Co": 12}}, {"branches": 6, "range_cm-1": [390, 419], "kinetic_energy_percent": {"O": 43, "C": 38, "H": 10}}, {"branches": 4, "range_cm-1": [429, 486], "kinetic_energy_percent": {"O": 66, "C": 19}}, {"branches": 2, "range_cm-1": [555, 574], "kinetic_energy_percent": {"H": 85}}, {"branches": 4, "range_cm-1": [601, 618], "kinetic_energy_percent": {"C": 43, "O": 29, "H": 15, "N": 13}}, {"branches": 2, "range_cm-1": [688, 694], "kinetic_energy_percent": {"C": 66, "O": 17, "N": 11}}, {"branches": 6, "range_cm-1": [711, 756], "kinetic_energy_percent": {"C": 43, "H": 33, "O": 18}}, {"branches": 2, "range_cm-1": [781, 790], "kinetic_energy_percent": {"C": 74, "H": 14, "O": 10}}, {"branches": 4, "range_cm-1": [805, 823], "kinetic_energy_percent": {"H": 50, "C": 41}}, {"branches": 2, "range_cm-1": [838, 849], "kinetic_energy_percent": {"O": 49, "C": 40, "H": 11}}, {"branches": 10, "range_cm-1": [861, 942], "kinetic_energy_percent": {"H": 63, "C": 22, "O": 10}}, {"branches": 2, "range_cm-1": [989, 993], "kinetic_energy_percent": {"H": 69, "C": 30}}, {"branches": 2, "range_cm-1": [1080, 1085], "kinetic_energy_percent": {"C": 40, "H": 33, "N": 25}}, {"branches": 2, "range_cm-1": [1141, 1146], "kinetic_energy_percent": {"C": 79, "O": 15}}, {"branches": 2, "range_cm-1": [1190, 1194], "kinetic_energy_percent": {"C": 45, "H": 37, "O": 14}}, {"branches": 2, "range_cm-1": [1220, 1226], "kinetic_energy_percent": {"H": 48, "C": 44}}, {"branches": 2, "range_cm-1": [1294, 1302], "kinetic_energy_percent": {"C": 49, "H": 38}}, {"branches": 2, "range_cm-1": [1319, 1325], "kinetic_energy_percent": {"C": 56, "H": 22, "N": 21}}, {"branches": 4, "range_cm-1": [1390, 1432], "kinetic_energy_percent": {"C": 61, "O": 29}}, {"branches": 2, "range_cm-1": [1444, 1449], "kinetic_energy_percent": {"C": 47, "H": 35, "N": 14}}, {"branches": 2, "range_cm-1": [1504, 1509], "kinetic_energy_percent": {"C": 62, "H": 34}}, {"branches": 8, "range_cm-1": [1564, 1648], "kinetic_energy_percent": {"C": 76, "O": 15}}, {"branches": 2, "range_cm-1": [1698, 1710], "kinetic_energy_percent": {"H": 93}}, {"branches": 2, "range_cm-1": [3187, 3188], "kinetic_energy_percent": {"H": 92}}, {"branches": 2, "range_cm-1": [3199, 3200], "kinetic_energy_percent": {"H": 92}}, {"branches": 2, "range_cm-1": [3223, 3223], "kinetic_energy_percent": {"H": 92}}, {"branches": 2, "range_cm-1": [3309, 3344], "kinetic_energy_percent": {"H": 94}}, {"branches": 2, "range_cm-1": [3384, 3406], "kinetic_energy_percent": {"H": 95}}, {"branches": 2, "range_cm-1": [3728, 3729], "kinetic_energy_percent": {"H": 94}}], "zero_point_energy_meV_per_atom": 176.2, "vibrational_free_energy_meV_per_atom": {"50 K": 176, "100 K": 175, "200 K": 170, "298 K": 160, "600 K": 108, "1000 K": -2}, "vibrational_entropy_J_per_K_mol_atoms": {"50 K": 0.7, "100 K": 2.8, "200 K": 7.3, "298 K": 11.3, "600 K": 21.5, "1000 K": 31.2}, "isochoric_heat_capacity_J_per_K_mol_atoms": {"50 K": 1.6, "100 K": 4.6, "200 K": 8.7, "298 K": 11.6, "600 K": 17.3, "1000 K": 20.6}, "isochoric_specific_heat_at_298_K_J_per_g_K": 0.864, "mean_on_site_force_constant_N_per_m": {"N": 632, "H": 249, "Co": 179, "C": 809, "O": 431}, "rms_displacement_along_one_axis_at_298_K_Å": {"N": 0.105, "H": 0.172, "Co": 0.092, "C": 0.101, "O": 0.115}, "rms_displacement_along_one_axis_at_0_K_Å": {"N": 0.058, "H": 0.135, "Co": 0.044, "C": 0.057, "O": 0.065}, "rms_displacement_by_axis_at_298_K_Å": {"N": {"a": 0.104, "b": 0.121, "c": 0.085}, "H": {"a": 0.153, "b": 0.195, "c": 0.165}, "Co": {"a": 0.096, "b": 0.095, "c": 0.084}, "C": {"a": 0.096, "b": 0.116, "c": 0.089}, "O": {"a": 0.12, "b": 0.113, "c": 0.111}}}, "structure": {"cell": {"a": 6.525, "b": 6.689, "c": 9.831, "alpha": 76.8, "beta": 72.05, "gamma": 77.14}, "sites": [["N", "2i", 0.2012, 0.6897, 0.643], ["H", "2i", 0.045, 0.3135, 0.4457], ["H", "2i", 0.2456, 0.6763, 0.9573], ["H", "2i", 0.2584, 0.1523, 0.1644], ["H", "2i", 0.3324, 0.3125, 0.0313], ["H", "2i", 0.2983, 0.2017, 0.5399], ["H", "2i", 0.4695, 0.6985, 0.7104], ["Co", "1a", 0, 0, 0], ["Co", "2i", 0.0381, 0.5267, 0.8409], ["C", "2i", 0.1199, 0.7169, 0.5293], ["C", "2i", 0.1382, 0.781, 0.2665], ["C", "2i", 0.2389, 0.7694, 0.3862], ["C", "2i", 0.3903, 0.1839, 0.7904], ["C", "2i", 0.4064, 0.7221, 0.6171], ["C", "2i", 0.4543, 0.7982, 0.3593], ["C", "2i", 0.4648, 0.2219, 0.5221], ["O", "2i", 0.0179, 0.649, 0.2857], ["O", "2i", 0.0893, 0.6873, 0.9762], ["O", "2i", 0.1782, 0.9232, 0.1569], ["O", "2i", 0.2791, 0.2989, 0.138], ["O", "2i", 0.2952, 0.0299, 0.8393], ["O", "2i", 0.3587, 0.342, 0.8497]], "relaxed_in": "r²SCAN+rVV10", "starting_structure": "a measured one from the Crystallography Open Database"}, "ground_state": {"method": "r²SCAN+rVV10", "program": "dft", "energy_above_hull_meV_per_atom": 161, "magnetic_order": "ferrimagnetic", "kind_of_order_is_decided_in_this_method": false}, "notes_on_the_results": {"notes": ["The optical frequencies at Γ are without the shift of the longitudinal modes, which takes none above the highest.", "The zone's boundary is listed only where a wave doubles the cell. The softest mode there has 42% of its kinetic energy on O, 41% on Co and 13% on C, and moves the atoms mostly along b.", "The remaining notes are on the crystal's structure and ground state.", "The magnetic order is undecided, since the lowest states are too close to rank with confidence."]}, "run_times": {"this_property": ["r²SCAN+rVV10 single point, 595 runs (spin-polarised): from 39 s (43 atoms, 96 k-points) to 9.5 min (86 atoms, 48 k-points) on 16 vCPUs, summing to 26 h.", "PBEsol+U single point, 3 runs (43 atoms, spin-polarised): from 9 s (32 k-points) to 73 s (120 k-points) on 16 vCPUs, summing to 1.7 min.", "PBEsol+U search for the lowest filling of the orbitals (43 atoms, 12 k-points, spin-polarised, light settings): 2.6 min on 4 vCPUs (Intel Xeon).", "PBEsol+U relaxation (43 atoms, 32 k-points, spin-polarised, 8 steps): 32 s on 16 vCPUs (AMD EPYC).", "PBEsol+U single point with band energies, 3 runs (43 atoms, 120 k-points, spin-polarised): from 32 s (bands at 15 k-points) to 2.4 min (bands at 107 k-points) on 16 vCPUs, summing to 3.5 min.", "PBEsol+U DFPT permittivity and Born charges with their ground state (43 atoms, 48 k-points, 4×4×4 k-mesh for the field's response in a reduced basis, spin-polarised): 7.0 min on 16 vCPUs (AMD EPYC).", "phonopy, phonon spectrum and thermal properties from given force constants (43 atoms): 25 s on 4 vCPUs (AMD EPYC).", "phonopy, phonon density of states from given force constants (43 atoms): 9 s on 4 vCPUs (AMD EPYC).", "phonopy, phonon dispersion from given force constants (43 atoms): 2 s on 4 vCPUs (AMD EPYC).", "Together these used 425 vCPU-hours."]}}